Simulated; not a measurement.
{"formula": "CaTiN2", "space_group": "Pna2_1", "property": "effective masses", "method": {"name": "r²SCAN without spin–orbit coupling or phonons, as the bare bands' conductivity masses, averaged over each edge's carriers at 300 K", "program": "The DFT code and BoltzTraP2 26.3.1", "known_error": "In our tests against HSE06 with spin–orbit coupling, r²SCAN's mean masses were 8% off for the electrons of 12 semiconductors and 13% off for the holes of nine, which were mostly too light."}, "notes": ["A carrier's mass is the harmonic mean over directions.", "The distance to the next band is the least at one k-point, among the states within 0.1 eV of the edge.", "Coordinates of k are in the reciprocal axes of the conventional cell.", "The remaining notes are on the crystal's structure and ground state.", "The gap in r²SCAN is typically 20 to 30% too narrow, by our tests."], "structure": {"cell": {"a": 6.025, "b": 7.364, "c": 5.288}, "sites": [["Ca", "4a", 0.0871, 0.1206, 0], ["Ti", "4a", 0.0663, 0.6264, 0.0251], ["N", "4a", 0.0449, 0.5929, 0.3797], ["N", "4a", 0.1171, 0.1604, 0.4622]], "relaxed_in": "r²SCAN", "starting_structure": "a calculated one from the Alexandria database"}, "values": {"electron_mass_mₑ": 0.98, "electron_masses_by_direction_mₑ": {"along c": 0.45, "along a": 2.0, "along b": 3.0}, "electron_density_of_states_mass_mₑ": 2.2, "effective_density_of_conduction_states_at_300_K_per_cm3": 8.3e+19, "conduction_bottom_at": "near k = (0.3, 0, 0)", "distance_to_the_next_conduction_band_eV": 0.06, "hole_mass_mₑ": 1.1, "hole_masses_by_direction_mₑ": {"along b": 0.94, "along c": 1.3, "along a": 1.3}, "hole_density_of_states_mass_mₑ": 1.1, "effective_density_of_valence_states_at_300_K_per_cm3": 2.8e+19, "valence_top_at": "Γ", "distance_to_the_next_valence_band_eV": 0.35}, "ground_state": {"method": "r²SCAN", "program": "dft", "energy_above_hull_meV_per_atom": 14, "magnetic_order": "none"}, "notes_on_the_results": {"notes": ["The remaining notes are on the crystal's structure and ground state.", "The crystal lies 14 meV per atom above another structure of this formula, a measured one (COD 4002732) in space group Pmmn."]}, "run_times": {"this_property": ["r²SCAN single point with band energies, 6 runs (16 atoms, 54 k-points): from 12 s (bands at 54 k-points) to 21 s (bands at 320 k-points) on 16 vCPUs (AMD EPYC), summing to 93 s.", "r²SCAN single point with band energies (16 atoms, 54 k-points, bands at 1 k-point): 13 s on 4 vCPUs (AMD EPYC).", "BoltzTraP2, band interpolation and Boltzmann transport (16 atoms, 6 bands, 624 irreducible k-points): 16 s on 4 vCPUs (Intel Xeon).", "Together these used 27 vCPU-minutes."]}}